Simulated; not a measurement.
{"formula": "Mg3IrO6", "space_group": "R-3", "property": "Raman spectrum", "method": {"name": "harmonic modes at Γ, from force constants by displacements in r²SCAN", "program": "The DFT code, with our own scripts for the modes and their symmetries", "known_error": "In our tests on 11 magnets with a gap, ten of them with a U, half of 62 measured Raman lines were met within 1.2%, and nine in ten within 3.8%."}, "notes": ["Only a few kinds of bond are examined in naming a mode's motion, so it may also stretch others.", "Scattering by magnons is left out.", "The values leave out spin–orbit coupling.", "The remaining notes are on the crystal's structure and ground state.", "With spin–orbit coupling a gap in r²SCAN is usually too narrow, so it needn't be nearer the real one than the gap without.", "The magnetic orders were compared without spin–orbit coupling, which is strong on Ir, and can change which is lowest.", "r²SCAN can choose the wrong magnetic order, or give one to a crystal that really has none."], "caution": "The crystal's structure or ground state is in some doubt; see the notes after the results.", "values": {"lines_allowed_by_symmetry": 18, "strongest_line_cm-1": null, "strongest_line_percent_of_area": null, "strongest_line_efficiency_1e-9_per_cm_per_sr": null, "total_efficiency_1e-9_per_cm_per_sr": null, "lines": [{"frequency_cm-1": 206, "symmetry": "Eg", "kinetic_energy_and_motion": "O 58%, Mg 42%"}, {"frequency_cm-1": 244, "symmetry": "Eg", "kinetic_energy_and_motion": "O 88%"}, {"frequency_cm-1": 256, "symmetry": "Ag", "kinetic_energy_and_motion": "Mg 59%, O 41%"}, {"frequency_cm-1": 263, "symmetry": "Ag", "kinetic_energy_and_motion": "O 96%"}, {"frequency_cm-1": 269, "symmetry": "Eg", "kinetic_energy_and_motion": "Mg 70%, O 30%"}, {"frequency_cm-1": 269, "symmetry": "Ag", "kinetic_energy_and_motion": "Mg 81%, O 19%"}, {"frequency_cm-1": 333, "symmetry": "Ag", "kinetic_energy_and_motion": "O 62%, Mg 38%; stretches Mg–O"}, {"frequency_cm-1": 336, "symmetry": "Eg", "kinetic_energy_and_motion": "Mg 83%, O 17%"}, {"frequency_cm-1": 348, "symmetry": "Ag", "kinetic_energy_and_motion": "Mg 96%; stretches Mg–O"}, {"frequency_cm-1": 355, "symmetry": "Eg", "kinetic_energy_and_motion": "Mg 76%, O 24%"}, {"frequency_cm-1": 425, "symmetry": "Eg", "kinetic_energy_and_motion": "O 91%; stretches Mg–O"}, {"frequency_cm-1": 433, "symmetry": "Ag", "kinetic_energy_and_motion": "O 98%"}, {"frequency_cm-1": 451, "symmetry": "Ag", "kinetic_energy_and_motion": "O 83%, Mg 17%; stretches Mg–O"}, {"frequency_cm-1": 479, "symmetry": "Eg", "kinetic_energy_and_motion": "O 93%; stretches Mg–O"}, {"frequency_cm-1": 655, "symmetry": "Eg", "kinetic_energy_and_motion": "O 99%; stretches Ir–O"}, {"frequency_cm-1": 703, "symmetry": "Eg", "kinetic_energy_and_motion": "O 99%; stretches Ir–O"}, {"frequency_cm-1": 745, "symmetry": "Ag", "kinetic_energy_and_motion": "O 98%; stretches Ir–O and Mg–O"}, {"frequency_cm-1": 781, "symmetry": "Ag", "kinetic_energy_and_motion": "O 99%; stretches Ir–O and Mg–O"}], "optical_modes_by_where_symmetry_allows_them": {"Raman": "9Ag + 9Eg", "infrared": "10Au + 10Eu"}}, "structure": {"cell": {"a": 8.581, "c": 10.18}, "sites": [["Mg", "18f", 0.0423, 0.2676, 0.2072], ["Ir", "3a", 0, 0, 0], ["Ir", "3b", 0, 0, 0.5], ["O", "18f", 0.0239, 0.1867, 0.8837], ["O", "18f", 0.024, 0.2005, 0.3991]], "relaxed_in": "r²SCAN", "starting_structure": "a calculated one from the Alexandria database"}, "ground_state": {"method": "r²SCAN", "program": "dft", "energy_above_hull_meV_per_atom": 27, "magnetic_order": "ferrimagnetic"}, "notes_on_the_results": {"notes": ["The lines' areas aren't calculated. The DFT code gives a magnet's only in a GGA, and in PBEsol without a U this one has no gap, or almost none.", "A separate calculation of its harmonic spectrum, by frozen waves, found no imaginary mode at its own wavevectors.", "The remaining notes are on the crystal's structure and ground state.", "Its opposed Ir moments are equal, as in an antiferromagnet, and it counts as ferrimagnetic only because no symmetry relates their sites.", "Without a U, the gap in r²SCAN of a compound with moments on an open d shell can be several times too narrow."]}, "run_times": {"this_property": ["r²SCAN finite-difference Γ-point phonons with their ground state (20 atoms, 196 k-points, spin-polarised): 13 min on 16 vCPUs (AMD EPYC).", "PBEsol single point (20 atoms, 54 k-points, spin-polarised): 11 s on 4 vCPUs (AMD EPYC).", "Together these used 3.4 vCPU-hours."]}}